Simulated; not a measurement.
{"material": "amorphous ZrO₂", "defect": "Lu in place of Zr", "method": "These results are calculated by density functional theory, in the hybrid HSE06 unless a key names another functional. The film is modelled by 6 periodic cells, with no surface, which were chosen from 12 for a low energy and a wide gap. First the learned potential PET-MAD-S 1.6 quenched them from the melt at about 70 K/ps, with springs to keep hot anions from pairing. r²SCAN then aged each by keeping whichever of over 100 local disturbances lowered it, and r²SCAN+rVV10 relaxed it to zero stress. Plain r²SCAN then relaxed its atoms once more. Each site is a random Zr atom of a cell. The film only relaxes about the defect, and isn't melted or annealed with it, so an impurity that was there during growth may be bonded otherwise. Our plane-wave PAW DFT code relaxed each charge at fixed volume and spin, first in r²SCAN (500 eV) from distorted starts and from the neighbouring charges' structures, and then in HSE06 (450 eV) from the best of those, at Γ. Spin–orbit coupling and zero-point motion are left out. Charged cells have Kumagai and Oba's correction, and vertical levels that of Gake et al., both in our own code, with the film's dielectric constants from perturbation theory in r²SCAN, at Γ in one to three of its cells.", "known_error": "In our tests, mostly on vacancies, H and main-group guests in oxides and nitrides, a site's thermodynamic level in HSE06 moved by 0.05 eV in VASP at the same structures (root mean square), by 0.2 in a cell four times as large, and by 0.2 with 60% more starts, which moved a mean of six sites by 0.1. Most hardly moved, and a few by 1 eV or more. Those starts moved HSE06's vertical levels by 0.4 eV, and formation energies in both HSE06 and r²SCAN by 0.2, apart from two sites in Si₃N₄. Where we compared them, HSE06's gaps of such cells lay from about 1.5 eV under measured ones (SiO₂ and AlN) to about 1 over (Nb₂O₅), so whether a level near an edge is in a real film's gap isn't settled.", "check_against_measurements": "In HSE06, eleven vertical levels in amorphous oxides were 0.9 eV from measured absorption, photoemission and detrapping energies (root mean square), which misses our bar of 0.6, though an absorption also has the attraction that these leave out. The error in a change was 1.2 eV, against 2.1 for predicting none. HSE06's thermodynamic levels in two silicate glasses failed against redox potentials in melts: under 80% of pairs were in order, and changes were worse than predicting none. A melt compensates each charge and these cells don't, and the errors follow the defect's charge, by about 1 eV for each unit.", "definitions": "A level is the Fermi level at which two relaxed charges are equal in energy, whatever barrier lies between them. A vertical level keeps the atoms of its first charge, and has no attraction between electron and hole. Each method's edges are its own highest filled and lowest empty levels of the same cell with nothing added. They can be tail states, and they and the film's own traps can lie on the miscoordinated atoms that a fast quench leaves. U is the level at which a charge gains an electron less that at which it loses one. It is given only at sites where every carrier is on or beside the defect, and the spin on the Lu changes in both steps with no bond between anions made or broken, so its mean needn't be the difference of the mean levels. A carrier counts as spread if under about half of it lies in a sphere of 15 atoms' volume. So small a cell can't hold a shallow, hydrogen-like state. A state with no unpaired electron is spin-restricted. Each method has its own state of each charge, which is the lowest that it found, except that one with a spread carrier has to be 0.7 eV lower to count, and one with a carrier trapped elsewhere 0.5 eV. Charges that weren't tried can be lower, as the film itself can trap further carriers. A bond is any contact within 0.45 Å of the covalent radii's sum that no third atom bridges at over 80°. Formation energies have the Fermi level at the method's own valence edge, and exchange atoms with hcp Lu and ω-Zr. They leave out what the glass itself gained, where undoing the defect shows a gain. If the Lu held all the change, its formal valence would be the charge plus 4. An atom's spin or share is that in its Voronoi cell.", "charges_tried": ["0", "−1"], "site": "3 of 6", "place_angstrom": [6.15, 0.06, 3.25], "bonds_of_the_Zr_that_was_there_in_r2scan": "O at 2.01, O at 2.04, O at 2.05, O at 2.07, O at 2.09, O at 2.32 Å", "the_host_cells_atoms_by_number_of_bonds_in_r2scan": {"O": {"2": 2, "3": 44, "4": 26}, "Zr": {"5": 1, "6": 14, "7": 17, "8": 4}}, "structure_before_relaxing_made_from_the_r2scan_host": {"lattice_angstrom": [[10.934, -0.122, 0.162], [-0.114, 11.28, 0.072], [0.161, 0.07, 10.862]], "positions_angstrom": {"O1": [3.13, 9.31, 3.2], "O2": [2.6, 5.38, 9.8], "O3": [5.47, 4.79, 5.38], "O4": [10.8, 6.61, 10.31], "O5": [4.55, 7.03, 3.26], "O6": [2.62, 10.76, 8.12], "O7": [4.6, 0.75, 9.43], "O8": [3.43, 4.46, 2.07], "O9": [6.38, 7.21, 7.99], "O10": [10.29, 1.44, 11.53], "O11": [7.09, 6.42, 3.68], "O12": [6.81, 1.28, 4.74], "O13": [9.45, -0.11, 6.65], "O14": [0.7, 9.49, 3.93], "O15": [7.52, 9.7, 7.96], "O16": [8.4, 7.69, 9.93], "O17": [2.09, 2.19, 8.44], "O18": [2.09, 0.56, 2.9], "O19": [9.95, 2.79, 7.47], "O20": [8.09, 10.7, 4.19], "O21": [4.83, 9.09, 8.9], "O22": [7.8, 10.85, 10.19], "O23": [1.36, 7.56, 6.01], "O24": [4.35, 2.72, 0.36], "O25": [3.5, 4.63, 7.32], "O26": [9.49, 7.07, 3.08], "O27": [10.01, 9.75, 10.71], "O28": [7.24, 2.45, 10.12], "O29": [2.85, 8.97, 0.73], "O30": [9.56, 6.37, 6.43], "O31": [8.59, 5.69, 1.14], "O32": [11.3, 3.45, 9.98], "O33": [6.01, 9.33, 2.89], "O34": [0.92, 5.54, 1.14], "O35": [10.4, 11.09, 2.65], "O36": [4.42, 11.37, 4.52], "O37": [10.81, 5.21, 4.39], "O38": [1.76, 3.09, 3.58], "O39": [4.76, 0.81, 1.92], "O40": [8.69, 3.93, 5.16], "O41": [4.44, 7.04, 6.27], "O42": [0.84, 10.7, 6.16], "O43": [-0.87, 3.77, 2.12], "O44": [10.79, 1.36, 4.8], "O45": [3.03, 5.32, 4.55], "O46": [4.48, 3.01, 3.83], "O47": [6.97, 3.86, 3.37], "O48": [7.43, 1.69, 7.17], "O49": [7.08, 4.29, 7.31], "O50": [3.61, 6.7, 0.73], "O51": [1.58, 7.08, 3.39], "O52": [0.49, 8.33, 1.2], "O53": [8.52, -2.15, 1.88], "O54": [2.6, 1.38, 5.91], "O55": [9.32, 8.7, 5.12], "O56": [7.27, 0.68, 1.59], "O57": [3.28, 9.25, 5.98], "O58": [-0.09, 0.63, 8.6], "O59": [2.0, -0.06, 10.96], "O60": [5.85, 5.12, 1.22], "O61": [8.75, 4.98, 9.45], "O62": [4.89, 2.57, 6.55], "O63": [2.16, 8.43, 9.18], "O64": [5.61, 5.13, 9.49], "O65": [1.75, 2.48, 11.95], "O66": [5.15, 10.12, 0.27], "O67": [11.18, 5.35, 8.0], "O68": [6.61, 9.12, 5.47], "O69": [5.36, 10.92, 7.0], "O70": [6.27, 7.72, 11.27], "O71": [10.48, 8.63, 8.12], "O72": [1.26, 3.57, 6.27], "Zr73": [6.75, 3.14, 5.47], "Zr74": [9.7, 6.71, 8.46], "Zr75": [10.09, 10.6, 4.74], "Zr76": [8.11, 3.04, 8.47], "Zr77": [9.52, 7.8, 0.93], "Zr78": [0.22, 1.96, 2.57], "Zr79": [1.01, 1.56, 10.16], "Zr80": [1.61, 5.07, 3.0], "Zr81": [8.96, -0.27, 1.03], "Zr82": [0.53, 1.47, 6.7], "Zr83": [10.26, 4.59, 0.39], "Zr84": [1.49, 9.95, 1.99], "Zr85": [1.77, 4.26, 8.33], "Zr86": [3.31, 3.48, 5.48], "Zr87": [4.24, 4.82, 10.97], "Zr88": [5.41, 5.53, 7.36], "Zr89": [6.99, 5.89, -0.26], "Zr90": [7.69, 8.39, 3.82], "Zr91": [8.64, 5.02, 3.35], "Zr92": [4.13, 0.97, 7.46], "Zr93": [3.44, 10.21, 9.93], "Zr94": [5.26, 5.06, 3.3], "Zr95": [5.36, 8.72, 6.94], "Zr96": [4.59, 8.38, 1.72], "Zr97": [3.38, 2.28, 2.22], "Zr98": [1.96, 7.23, 10.82], "Zr99": [10.34, 4.45, 6.24], "Zr100": [7.32, 11.15, 6.26], "Zr101": [2.62, 10.86, 4.73], "Zr102": [10.79, 7.36, 4.73], "Zr103": [9.37, 10.25, 8.75], "Zr104": [3.12, 7.51, 4.69], "Zr105": [1.57, 9.12, 7.35], "Zr106": [6.62, 9.15, 9.83], "Zr107": [5.93, 1.19, 10.98], "Lu108": [6.15, 0.06, 3.25]}}, "gap_in_hse06_ev": 5.15, "gap_in_r2scan_ev": 3.99, "levels": [{"charges": "0/−1", "above_valence_edge_in_hse06_ev": 1.25, "below_conduction_edge_in_hse06_ev": 3.9, "above_valence_edge_in_r2scan_ev": 0.6, "notes_on_hse06": ["Here the spin changes on the atoms beside the Lu, and hardly on the Lu itself."]}], "vertical_levels": [{"from_charge": "0", "to_charge": "−1", "above_valence_edge_in_hse06_ev": 3.0, "below_conduction_edge_in_hse06_ev": 2.14}], "states_in_hse06": [{"charge": "0", "unpaired_electrons": 1, "carriers": "on or beside the defect", "lowest_of_the_charges_tried_at_fermi_levels": "below 1.25 eV", "formation_energy_in_r2scan_ev": 2.36, "bonds_of_the_added_Lu": "O at 2.12, O at 2.14, O at 2.16, O at 2.16, O at 2.22, O at 2.35 Å", "atoms_with_most_spin": [{"atom": "O36", "spin": 0.56, "from_the_added_atom_angstrom": 2.2, "bonds": "Zr at 1.97, Lu at 2.22 Å"}, {"atom": "O69", "spin": 0.41, "from_the_added_atom_angstrom": 3.6, "bonds": "Zr at 2.06, Zr at 2.19, Zr at 2.24 Å"}], "other_minima": [{"uncorrected_energy_over_this_in_hse06_ev": 0.13, "unpaired_electrons": 1}, {"uncorrected_energy_over_this_in_hse06_ev": 0.59, "unpaired_electrons": 1}], "unpaired_electrons_tried_in_either_method": [1], "starts": {"HSE06": 3, "r²SCAN": 9}, "largest_force_ev_per_angstrom": 0.025, "relaxed_positions_of_atoms_that_moved_over_0.15_angstrom": {"O33": [6.05, 9.19, 2.84], "O36": [4.46, 11.28, 4.85], "O69": [5.27, 10.96, 6.83]}}, {"charge": "−1", "unpaired_electrons": 0, "lowest_of_the_charges_tried_at_fermi_levels": "above 1.25 eV", "formation_energy_in_r2scan_ev": 2.96, "correction_included_in_hse06_ev": 0.02, "bonds_of_the_added_Lu": "O at 2.13, O at 2.15, O at 2.16, O at 2.17, O at 2.19, O at 2.42 Å", "other_minima": [{"uncorrected_energy_over_this_in_hse06_ev": 0.17, "unpaired_electrons": 0}], "unpaired_electrons_tried_in_either_method": [0], "starts": {"HSE06": 2, "r²SCAN": 7}, "largest_force_ev_per_angstrom": 0.018, "relaxed_positions_of_atoms_that_moved_over_0.15_angstrom": {"O36": [4.34, 11.46, 4.74], "Zr92": [4.18, 0.88, 7.34]}}]}